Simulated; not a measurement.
{"series": "Capture at the (-1/-2) level of defects on a site of P in zinc-blende GaP", "what_changes": "the atom that is put in", "about": "These values are gathered from the members' own records, and the series may have further members that aren't given here. A pair of members is compared in the methods that have both. The methods disagree on it if two put it in opposite orders, each by more than any stated margin, and it's otherwise too close to tell if one is within that margin. Signs are counted likewise. A percentage is null where the mean size is within the margin. Agreement between methods doesn't show that they're right.", "quantities": [{"quantity": "the level above the valence band, in eV", "methods_and_checks": ["DFT, in supercells of 120 to 224 sites, with the screened hybrid HSE06, r²SCAN with 1/ε∞ of exact exchange (DD-r²SCAN), the middle-range hybrid HISS and plain r²SCAN. Each has its own band edges and its own curves, along the line between the two charges' minima. A small v is a vacancy. HSE06's levels passed their lab check, missing 55 measured ones, mostly in Si, Ge and GaN, by 0.13 eV on average (10% of the gap), while HISS's and r²SCAN's failed it. HSE06's differences within a host missed by 0.14 eV, nearly their own mean size, its only three in oxides were about 0.4 eV too shallow, and no gate oxide or silicon nitride was checked."], "members": [{"member": "v_P", "note": "-2 is never the stable charge.", "HSE06": 2.1, "DD-r²SCAN": 2.08, "HISS": 2.4, "r²SCAN": 1.74}, {"member": "Ga_P", "HSE06": 1.22, "DD-r²SCAN": 1.24, "HISS": 1.41, "r²SCAN": 0.96}], "agreement": {"margin": 0.03, "all methods": {"on_each_member's_sign": {"agree": 2, "disagree": 0}, "on_each_pair's_order": {"agree": 1, "disagree": 0}}, "DD-r²SCAN against HSE06": {"on_each_member's_sign": {"agree": 2, "disagree": 0}, "on_each_pair's_order": {"agree": 1, "disagree": 0}, "mean_difference": 0.0, "mean_absolute_difference_as_percent_of_the_mean_size": 1.2, "mean_absolute_difference_in_changes_between_members_as_percent_of_their_mean_size": 4.5}, "HISS against HSE06": {"on_each_member's_sign": {"agree": 2, "disagree": 0}, "on_each_pair's_order": {"agree": 1, "disagree": 0}, "mean_difference": 0.245, "mean_absolute_difference_as_percent_of_the_mean_size": 14.8, "mean_absolute_difference_in_changes_between_members_as_percent_of_their_mean_size": 12.5}, "r²SCAN against HSE06": {"on_each_member's_sign": {"agree": 2, "disagree": 0}, "on_each_pair's_order": {"agree": 1, "disagree": 0}, "mean_difference": -0.31, "mean_absolute_difference_as_percent_of_the_mean_size": 18.7, "mean_absolute_difference_in_changes_between_members_as_percent_of_their_mean_size": 11.4}}}, {"quantity": "the mean of the two charges' relaxation energies, in eV", "methods_and_checks": ["DFT, in supercells of 120 to 224 sites, with the screened hybrid HSE06, r²SCAN with 1/ε∞ of exact exchange (DD-r²SCAN), the middle-range hybrid HISS and plain r²SCAN. Each has its own band edges and its own curves, along the line between the two charges' minima. A small v is a vacancy. These missed their lab check: 20 in HSE06, mostly in GaN, were too large by 0.17 eV on average (53% of their mean), as an offset and not a factor, though changes within a host were good to 28%."], "members": [{"member": "v_P", "note": "-2 is never the stable charge.", "HSE06": 0.28, "DD-r²SCAN": 0.29, "HISS": 0.28, "r²SCAN": 0.27}, {"member": "Ga_P", "HSE06": 0.28, "DD-r²SCAN": 0.27, "HISS": 0.33, "r²SCAN": 0.23}], "agreement": {"margin": 0.03, "all methods": {"on_each_member's_sign": {"agree": 2, "disagree": 0}, "on_each_pair's_order": {"agree": 0, "disagree": 1}}, "DD-r²SCAN against HSE06": {"on_each_member's_sign": {"agree": 2, "disagree": 0}, "on_each_pair's_order": {"agree": 0, "disagree": 0, "too_close_to_tell": 1}, "mean_difference": 0.0, "mean_absolute_difference_as_percent_of_the_mean_size": 3.6, "mean_absolute_difference_in_changes_between_members_as_percent_of_their_mean_size": null}, "HISS against HSE06": {"on_each_member's_sign": {"agree": 2, "disagree": 0}, "on_each_pair's_order": {"agree": 0, "disagree": 0, "too_close_to_tell": 1}, "mean_difference": 0.025, "mean_absolute_difference_as_percent_of_the_mean_size": 8.9, "mean_absolute_difference_in_changes_between_members_as_percent_of_their_mean_size": null}, "r²SCAN against HSE06": {"on_each_member's_sign": {"agree": 2, "disagree": 0}, "on_each_pair's_order": {"agree": 0, "disagree": 0, "too_close_to_tell": 1}, "mean_difference": -0.03, "mean_absolute_difference_as_percent_of_the_mean_size": 10.7, "mean_absolute_difference_in_changes_between_members_as_percent_of_their_mean_size": null}}}, {"quantity": "the classical barrier to capturing an electron, in eV, where the level is in the gap and the curves give one under 2.5", "methods_and_checks": ["DFT, in supercells of 120 to 224 sites, with the screened hybrid HSE06, r²SCAN with 1/ε∞ of exact exchange (DD-r²SCAN), the middle-range hybrid HISS and plain r²SCAN. Each has its own band edges and its own curves, along the line between the two charges' minima. A small v is a vacancy. These missed their lab check: half of 16 in HSE06 were 0.12 to 2.3 eV where the measured activation energy is under 0.09, so a high one doesn't show that the real capture is slow."], "members": [{"member": "v_P", "note": "-2 is never the stable charge. DD-r²SCAN's rests on an extended curve.", "HSE06": 0.01, "DD-r²SCAN": 0.0, "HISS": 0.02, "r²SCAN": 0.02}, {"member": "Ga_P"}]}]}